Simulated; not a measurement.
{"formula": "Sc6Au5Zn", "space_group": "Cmmm", "property": "plasma frequency and Fermi velocity", "method": {"name": "r²SCAN", "program": "The DFT code and BoltzTraP2 26.3.1", "known_error": "In our tests on 28 metals, its plasma frequencies missed the measured ones by 13% in the median and were mostly too high, most of all in the magnets Fe and FeSn, at 1.7 and 2.6 times the measured."}, "notes": ["BoltzTraP2 interpolated the bands from 1050 irreducible k-points. The sums over the Fermi surface are at 300 K, without spin–orbit coupling. The plasma frequency is Drude's, unscreened. All electrons are taken to have one mean free path λ, which isn't calculated. Correlations that make electrons heavier are left out."], "values": {"plasma_frequency_eV": 3.56, "rms_fermi_velocity_1e5_m_per_s": 3.9, "resistivity_times_mean_free_path_1e-16_ohm_m2": 16.3, "lowest_plasma_frequency_eV": 3.17, "highest_plasma_frequency_eV": 4.14, "resistivity_times_mean_free_path_along_best_axis_1e-16_ohm_m2": 13.1, "resistivity_times_mean_free_path_along_worst_axis_1e-16_ohm_m2": 19.3}, "structure": {"cell": {"a": 4.745, "b": 14.465, "c": 6.738}, "sites": [["Sc", "4k", 0, 0, 0.2438], ["Sc", "8n", 0, 0.3328, 0.2545], ["Au", "2b", 0.5, 0, 0], ["Au", "4i", 0, 0.1738, 0], ["Au", "4j", 0, 0.1492, 0.5], ["Zn", "2c", 0.5, 0, 0.5]], "relaxed_in": "r²SCAN", "starting_structure": "a calculated one from the Alexandria database"}, "ground_state": {"method": "r²SCAN", "program": "dft", "energy_above_hull_meV_per_atom": 0, "magnetic_order": "none"}, "notes_on_the_results": {"notes": ["The plasma frequency is 4.14 eV along c, 3.28 along a and 3.17 along b, with a root mean square of 3.56. On their own k-mesh, these sums have 0.61 states per eV and atom at the Fermi level.", "The resistivity times λ is 13.1 × 10⁻¹⁶ Ω m² along c, 17.9 along a and 19.3 along b, with a harmonic mean of 16.3."]}, "run_times": {"this_property": ["r²SCAN single point with band energies, 8 runs (12 atoms, 192 k-points): from 10 s (bands at 70 k-points) to 25 s (bands at 430 k-points) on 16 vCPUs (AMD EPYC), summing to 2.5 min.", "BoltzTraP2, band interpolation and Boltzmann transport, 4 runs (12 atoms, 10 bands): from 4 s (70 irreducible k-points) to 7 s (1,050 irreducible k-points) on 4 vCPUs (AMD EPYC), summing to 19 s.", "Together these used 42 vCPU-minutes."]}}